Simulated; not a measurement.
{"formula": "ScMg4Ag", "space_group": "P4/mmm", "property": "relaxed structure and formation energy", "method": {"name": "r²SCAN", "program": "dft", "known_error": "On alloys and other crystals with few anions or none in our tests, it missed measured formation enthalpies by 0.05 eV per atom and volumes by 1.5% on average. Its competing phases and elements may have used any of our builds. Put on one zero, their energies agreed within 0.13 meV per atom in nine of ten, but about one magnetic run in fifty ended in another state."}, "notes": ["A learned potential took the relaxation's first steps, and DFT finished it. No distortion of lower symmetry was looked for, except any that an order of spins or orbitals brings, so the crystal may be unstable against one.", "The hull is built from a list of measured and predicted phases of these elements, in the same method. Most of those were relaxed by a learned potential and then loosely by DFT, which in a few left the potential's cell as it was.", "In our tests the cohesive energies of 22 transition metals missed by 0.4 eV per atom on average, and a compound carries its elements' errors in proportion.", "The states at the Fermi level are averaged over about 0.1 eV.", "A label such as Mg1 counts that element's sites, in the structure's order.", "The formation energy is relative to hcp Sc (ferromagnetic in r²SCAN, unlike the real metal; the moments lower that metal by about 40 meV per Sc atom), hcp Mg and fcc Ag."], "caution": "Some of these results are doubtful; see the notes after them.", "values": {"formation_energy_eV_per_atom": -0.091, "energy_above_hull_meV_per_atom": 20, "cohesive_energy_eV_per_atom": 2.38, "band_gap_eV": 0.0, "states_at_fermi_level_per_eV_per_atom": 0.55, "unenhanced_sommerfeld_coefficient_mJ_per_K2_per_mol_of_atoms": 1.3, "density_g_per_cm3": 3.26, "volume_Å3_per_atom": 21.25, "magnetic_order": "antiferromagnetic", "kind_of_order_is_decided_in_this_method": false, "net_moment_μB_per_formula_unit": 0.0, "dimensions_of_bonding": 3, "is_polar": false, "nearest_neighbours_Å": {"Mg–Ag": 2.85, "Mg–Mg": 3.1, "Sc–Mg": 3.17}, "neighbours": {"Sc": "8 Mg at 3.17 Å and 4 Sc at 3.33 Å [cuboctahedron]", "Mg1": "4 Ag at 2.85 Å and 9 Mg (4 at 3.10, 1 at 3.21 and 4 at 3.33 Å)", "Mg2": "8 Mg (4 at 3.10 and 4 at 3.33 Å) and 4 Sc at 3.17 Å", "Ag": "8 Mg at 2.85 Å and 4 Ag at 3.33 Å"}, "lowest_mixture_of_other_formulas": [{"formula": "ScMg3", "space_group": "P6_3/mmc", "share_of_atoms": 0.475, "formation_energy_eV_per_atom": -0.033, "structure_is_from": "the Materials Project"}, {"formula": "Mg26Ag7", "space_group": "Fm-3", "share_of_atoms": 0.333, "formation_energy_eV_per_atom": -0.117, "structure_is_from": "the Materials Project"}, {"formula": "ScMgAg2", "space_group": "Fm-3m", "share_of_atoms": 0.192, "formation_energy_eV_per_atom": -0.263, "structure_is_from": "the Materials Project"}], "energy_above_that_mixture_meV_per_atom": 14}, "structure": {"cell": {"a": 3.331, "c": 11.492}, "sites": [["Sc", "1a", 0, 0, 0], ["Mg", "2g", 0, 0, 0.3603], ["Mg", "2h", 0.5, 0.5, 0.1849], ["Ag", "1d", 0.5, 0.5, 0.5]], "relaxed_in": "r²SCAN", "before_relaxation": {"source": "a calculated one from the Alexandria database", "space_group": "P4/mmm", "cell": {"a": 3.355, "c": 11.419}, "sites": [["Sc", "1a", 0, 0, 0], ["Mg", "2g", 0, 0, 0.3588], ["Mg", "2h", 0.5, 0.5, 0.183], ["Ag", "1d", 0.5, 0.5, 0.5]]}}, "notes_on_the_results": {"notes": ["The crystal lies 20 meV per atom above another structure of this formula, one built by analogy in space group Cmmm. That structure has a formation energy of −0.112 eV per atom and 21.7 Å³ per atom, and is listed with 24 atoms in its primitive cell. On its own mesh of k-points, that structure's gap is zero in r²SCAN.", "The relaxed crystal is itself among the listed phases, one from Alexandria.", "The magnetic order is undecided, since the lowest states are too close to rank with confidence. DFT often gives a metal weak moments that the real one lacks, so this one's may not be real."]}, "run_times": {"relaxation_and_ground_state": ["The learned potential PET-MAD, first guess at the structure, which DFT may not use (6 atoms): 15 s on 4 vCPUs (AMD EPYC).", "r²SCAN single point, 10 runs: from 7 s (6 atoms, 64 k-points, spin-polarised) to 22 s (12 atoms, 196 k-points, spin-polarised, light settings) on 4 vCPUs (AMD EPYC), summing to 2.5 min.", "r²SCAN single point, 3 runs (12 atoms, spin-polarised): from 15 s (200 k-points, light settings) to 22 s (484 k-points) on 16 vCPUs (AMD EPYC), summing to 55 s.", "r²SCAN relaxation (6 atoms, 288 k-points, spin-polarised, 4 steps): 10 s on 16 vCPUs (AMD EPYC).", "r²SCAN single point (24 atoms, 108 k-points, spin-polarised, light settings): 67 s on 16 vCPUs (AMD EPYC).", "r²SCAN single point with band energies (12 atoms, 484 k-points, bands at 100 k-points, spin-polarised): 26 s on 16 vCPUs (AMD EPYC).", "Together these used 53 vCPU-minutes."]}}